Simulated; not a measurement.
{"formula": "BaIr2B2", "space_group": "I4/mmm", "property": "core-level binding energy in X-ray photoemission", "of": {"line": "B 1s"}, "method": {"name": "HSE06 without the valence electrons' spin–orbit coupling, with a core electron lifted to the Fermi level on one atom in a supercell of 45 atoms, and the valence electrons relaxed (ΔSCF)", "program": "dft", "known_error": "In our tests without moments, this calculation in HSE06 missed 25 measured lines of B to Ti by 0.45 eV on average, mostly on the low side."}, "notes": ["The energies are the calculation's own, with no measured line to set their scale. In the supercell, the DFT code's search for a lower state of the electrons was off. Satellites, vibrations and surfaces are left out."], "values": {"binding_energy_from_the_fermi_level_eV": 188.19, "counted_from": "the Fermi level"}, "structure": {"cell": {"a": 3.936, "c": 11.465}, "sites": [["Ba", "2a", 0, 0, 0], ["Ir", "4d", 0, 0.5, 0.25], ["B", "4e", 0, 0, 0.3174]], "relaxed_in": "r²SCAN", "starting_structure": "a calculated one from the Materials Project"}, "ground_state": {"method": "r²SCAN", "program": "dft", "energy_above_hull_meV_per_atom": 0, "magnetic_order": "none"}, "notes_on_the_results": {"notes": ["The same calculation in plain r²SCAN gives 188.45 eV. Part of that difference is the core's own, and alike in all of the element's crystals."]}, "run_times": {"this_property": ["HSE06 single point (5 atoms, 243 k-points): 18 s on 16 vCPUs (AMD EPYC).", "HSE06 ΔSCF core-level binding energy from a ground state and a spin-polarised core-hole run (45 atoms, 3×3×3 k-mesh): 7.9 min on 32 vCPUs (AMD EPYC).", "r²SCAN single point (5 atoms, 243 k-points): 4 s on 4 vCPUs (Intel Xeon).", "r²SCAN ΔSCF core-level binding energy from a ground state and a spin-polarised core-hole run (45 atoms, 3×3×3 k-mesh): 48 s on 16 vCPUs (AMD EPYC).", "Together these used 4.5 vCPU-hours."]}}